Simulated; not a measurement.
{"series": "Ru–Ru pairs in conductors", "what_changes": "the host", "about": "These values are gathered from the members' own records, and the series may have further members that aren't given here. A pair of members is compared in the methods that have both. The methods disagree on it if two put it in opposite orders, each by more than any stated margin, and it's otherwise too close to tell if one is within that margin. Signs are counted likewise. A percentage is null where the mean size is within the margin. Agreement between methods doesn't show that they're right.", "quantities": [{"quantity": "the greatest binding energy among the forms calculated, positive where the two attract, in eV", "methods_and_checks": [{"for": ["Al, with Ru (in place of Al)"], "about": "Plane-wave PAW DFT in VASP 6.6.1, at 0 K and with no zero-point energy, in one periodic supercell of the ideal crystal. The learned potential PET-MAD proposed starts, and r²SCAN relaxed them. PBEsol and RPBE are single points on those structures, scaled to each one's own volume, and might themselves prefer others. r²SCAN is corrected to a denser k-mesh, on which the other two ran self-consistently. All three share r²SCAN's correction for elastic images. Against five measured pairs of substitutional metals in Cu and Ag, r²SCAN's mean error is 0.03 eV (29%), and it missed our mark on their differences, so close members may be out of order. It binds six measured pairs with interstitial guests in Nb and Ta 8 to 80% too weakly, which met our mark for two interstitials, and missed it for an interstitial with a substitutional guest. Compounds haven't been checked. In three tests in Al and Cu, a larger cell moved r²SCAN's values by 0.001 to 0.08 eV (2 to 60%)."}, {"for": ["Cu, with Ru (in place of Cu)", "Mo, with Ru (in place of Mo)"], "about": "Plane-wave PAW DFT in VASP 6.6.1, at 0 K and with no zero-point energy, in one periodic supercell of the ideal crystal. The learned potential PET-MAD proposed starts, and r²SCAN relaxed them. PBEsol and RPBE are single points on those structures, scaled to each one's own volume, and might themselves prefer others. All three share r²SCAN's corrections for a denser k-mesh and for elastic images. Against five measured pairs of substitutional metals in Cu and Ag, r²SCAN's mean error is 0.03 eV (29%), and it missed our mark on their differences, so close members may be out of order. It binds six measured pairs with interstitial guests in Nb and Ta 8 to 80% too weakly, which met our mark for two interstitials, and missed it for an interstitial with a substitutional guest. Compounds haven't been checked. In three tests in Al and Cu, a larger cell moved r²SCAN's values by 0.001 to 0.08 eV (2 to 60%)."}], "members": [{"member": "Al, with Ru (in place of Al)", "note": "r²SCAN's are 4.83 Å apart. Its own record lists doubts.", "r²SCAN": 0.086, "PBEsol": 0.084, "RPBE": 0.072}, {"member": "Cu, with Ru (in place of Cu)", "note": "r²SCAN's are 2.42 Å apart. Its own record lists doubts.", "r²SCAN": 0.313, "PBEsol": 0.318, "RPBE": 0.298}, {"member": "Mo, with Ru (in place of Mo)", "note": "r²SCAN's are 2.92 Å apart.", "r²SCAN": 0.117, "PBEsol": 0.102, "RPBE": 0.113}], "agreement": {"margin": 0.02, "all methods": {"on_each_member's_sign": {"agree": 3, "disagree": 0}, "on_each_pair's_order": {"agree": 2, "disagree": 0, "too_close_to_tell": 1}}, "PBEsol against r²SCAN": {"on_each_member's_sign": {"agree": 3, "disagree": 0}, "on_each_pair's_order": {"agree": 2, "disagree": 0, "too_close_to_tell": 1}, "mean_difference": -0.004, "mean_absolute_difference_as_percent_of_the_mean_size": 4.3, "mean_absolute_difference_in_changes_between_members_as_percent_of_their_mean_size": 8.8}, "RPBE against r²SCAN": {"on_each_member's_sign": {"agree": 3, "disagree": 0}, "on_each_pair's_order": {"agree": 3, "disagree": 0}, "mean_difference": -0.011, "mean_absolute_difference_as_percent_of_the_mean_size": 6.4, "mean_absolute_difference_in_changes_between_members_as_percent_of_their_mean_size": 4.8}}}, {"quantity": "the binding energy of the closest form calculated (r²SCAN's lowest of any within 0.15 Å of the least distance), positive where the two attract, in eV", "methods_and_checks": [{"for": ["Al, with Ru (in place of Al)"], "about": "Plane-wave PAW DFT in VASP 6.6.1, at 0 K and with no zero-point energy, in one periodic supercell of the ideal crystal. The learned potential PET-MAD proposed starts, and r²SCAN relaxed them. PBEsol and RPBE are single points on those structures, scaled to each one's own volume, and might themselves prefer others. r²SCAN is corrected to a denser k-mesh, on which the other two ran self-consistently. All three share r²SCAN's correction for elastic images. Against five measured pairs of substitutional metals in Cu and Ag, r²SCAN's mean error is 0.03 eV (29%), and it missed our mark on their differences, so close members may be out of order. It binds six measured pairs with interstitial guests in Nb and Ta 8 to 80% too weakly, which met our mark for two interstitials, and missed it for an interstitial with a substitutional guest. Compounds haven't been checked. In three tests in Al and Cu, a larger cell moved r²SCAN's values by 0.001 to 0.08 eV (2 to 60%)."}, {"for": ["Cu, with Ru (in place of Cu)", "Mo, with Ru (in place of Mo)"], "about": "Plane-wave PAW DFT in VASP 6.6.1, at 0 K and with no zero-point energy, in one periodic supercell of the ideal crystal. The learned potential PET-MAD proposed starts, and r²SCAN relaxed them. PBEsol and RPBE are single points on those structures, scaled to each one's own volume, and might themselves prefer others. All three share r²SCAN's corrections for a denser k-mesh and for elastic images. Against five measured pairs of substitutional metals in Cu and Ag, r²SCAN's mean error is 0.03 eV (29%), and it missed our mark on their differences, so close members may be out of order. It binds six measured pairs with interstitial guests in Nb and Ta 8 to 80% too weakly, which met our mark for two interstitials, and missed it for an interstitial with a substitutional guest. Compounds haven't been checked. In three tests in Al and Cu, a larger cell moved r²SCAN's values by 0.001 to 0.08 eV (2 to 60%)."}], "members": [{"member": "Al, with Ru (in place of Al)", "note": "r²SCAN's are 3.12 Å apart. Its own record lists doubts.", "r²SCAN": 0.055, "PBEsol": 0.084, "RPBE": 0.065}, {"member": "Cu, with Ru (in place of Cu)", "note": "r²SCAN's are 2.42 Å apart. Its own record lists doubts.", "r²SCAN": 0.313, "PBEsol": 0.318, "RPBE": 0.298}, {"member": "Mo, with Ru (in place of Mo)", "note": "r²SCAN's are 2.92 Å apart.", "r²SCAN": 0.117, "PBEsol": 0.102, "RPBE": 0.113}], "agreement": {"margin": 0.02, "all methods": {"on_each_member's_sign": {"agree": 3, "disagree": 0}, "on_each_pair's_order": {"agree": 2, "disagree": 0, "too_close_to_tell": 1}}, "PBEsol against r²SCAN": {"on_each_member's_sign": {"agree": 3, "disagree": 0}, "on_each_pair's_order": {"agree": 2, "disagree": 0, "too_close_to_tell": 1}, "mean_difference": 0.00633, "mean_absolute_difference_as_percent_of_the_mean_size": 10.1, "mean_absolute_difference_in_changes_between_members_as_percent_of_their_mean_size": 17.1}, "RPBE against r²SCAN": {"on_each_member's_sign": {"agree": 3, "disagree": 0}, "on_each_pair's_order": {"agree": 3, "disagree": 0}, "mean_difference": -0.003, "mean_absolute_difference_as_percent_of_the_mean_size": 6.0, "mean_absolute_difference_in_changes_between_members_as_percent_of_their_mean_size": 9.7}}}]}